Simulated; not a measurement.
{"series": "Capture at the levels of Au_Si in 3C-SiC", "what_changes": "the charge", "about": "These values are gathered from the members' own records, and the series may have further members that aren't given here. A pair of members is compared in the methods that have both. The methods disagree on it if two put it in opposite orders, each by more than any stated margin, and it's otherwise too close to tell if one is within that margin. Signs are counted likewise. A percentage is null where the mean size is within the margin. Agreement between methods doesn't show that they're right.", "quantities": [{"quantity": "the level above the valence band, in eV", "methods_and_checks": ["DFT, in supercells of 120 to 224 sites, with the screened hybrid HSE06, r²SCAN with 1/ε∞ of exact exchange (DD-r²SCAN), the middle-range hybrid HISS and plain r²SCAN. Each has its own band edges and its own curves, along the line between the two charges' minima. A small v is a vacancy. HSE06's levels passed their lab check, missing 55 measured ones, mostly in Si, Ge and GaN, by 0.13 eV on average (10% of the gap), while HISS's and r²SCAN's failed it. HSE06's differences within a host missed by 0.14 eV, nearly their own mean size, its only three in oxides were about 0.4 eV too shallow, and no gate oxide or silicon nitride was checked."], "members": [{"member": "(+2/+1)", "note": "It's outside the gap in r²SCAN.", "HSE06": 0.09, "DD-r²SCAN": 0.19, "HISS": 0.17, "r²SCAN": -0.08}, {"member": "(+1/0)", "HSE06": 0.55, "DD-r²SCAN": 0.66, "HISS": 0.68, "r²SCAN": 0.34}, {"member": "(0/-1)", "note": "Its own record has further notes.", "HSE06": 1.65, "DD-r²SCAN": 1.84, "HISS": 1.95, "r²SCAN": 1.34}, {"member": "(-1/-2)", "note": "Its own record has further notes. It's outside the gap in r²SCAN.", "HSE06": 2.15, "DD-r²SCAN": 2.34, "HISS": 2.48, "r²SCAN": 1.83}], "agreement": {"margin": 0.03, "all methods": {"on_each_member's_sign": {"agree": 3}, "on_each_pair's_order": {"agree": 6, "disagree": 0}}, "DD-r²SCAN against HSE06": {"on_each_member's_sign": {"agree": 4, "disagree": 0}, "on_each_pair's_order": {"agree": 6, "disagree": 0}, "mean_difference": 0.148, "mean_absolute_difference_as_percent_of_the_mean_size": 13.3, "mean_absolute_difference_in_changes_between_members_as_percent_of_their_mean_size": 4.8}, "HISS against HSE06": {"on_each_member's_sign": {"agree": 4, "disagree": 0}, "on_each_pair's_order": {"agree": 6, "disagree": 0}, "mean_difference": 0.21, "mean_absolute_difference_as_percent_of_the_mean_size": 18.9, "mean_absolute_difference_in_changes_between_members_as_percent_of_their_mean_size": 12.6}, "r²SCAN against HSE06": {"on_each_member's_sign": {"agree": 3}, "on_each_pair's_order": {"agree": 6, "disagree": 0}, "mean_difference": -0.252, "mean_absolute_difference_as_percent_of_the_mean_size": 22.7, "mean_absolute_difference_in_changes_between_members_as_percent_of_their_mean_size": 7.6}}}, {"quantity": "the mean of the two charges' relaxation energies, in eV", "methods_and_checks": ["DFT, in supercells of 120 to 224 sites, with the screened hybrid HSE06, r²SCAN with 1/ε∞ of exact exchange (DD-r²SCAN), the middle-range hybrid HISS and plain r²SCAN. Each has its own band edges and its own curves, along the line between the two charges' minima. A small v is a vacancy. These missed their lab check: 20 in HSE06, mostly in GaN, were too large by 0.17 eV on average (53% of their mean), as an offset and not a factor, though changes within a host were good to 28%."], "members": [{"member": "(+2/+1)", "HSE06": 0.21, "DD-r²SCAN": 0.21, "HISS": 0.24, "r²SCAN": 0.16}, {"member": "(+1/0)", "HSE06": 0.22, "DD-r²SCAN": 0.22, "r²SCAN": 0.19}, {"member": "(0/-1)", "note": "Its own record has further notes.", "HISS": 0.27}, {"member": "(-1/-2)", "note": "Its own record has further notes.", "HISS": 0.28, "r²SCAN": 0.22}]}, {"quantity": "the classical barrier to capturing an electron, in eV, where the level is in the gap and the curves give one under 2.5", "methods_and_checks": ["DFT, in supercells of 120 to 224 sites, with the screened hybrid HSE06, r²SCAN with 1/ε∞ of exact exchange (DD-r²SCAN), the middle-range hybrid HISS and plain r²SCAN. Each has its own band edges and its own curves, along the line between the two charges' minima. A small v is a vacancy. These missed their lab check: half of 16 in HSE06 were 0.12 to 2.3 eV where the measured activation energy is under 0.09, so a high one doesn't show that the real capture is slow."], "members": [{"member": "(+2/+1)", "note": "HSE06's is over 2.5."}, {"member": "(+1/0)"}, {"member": "(0/-1)", "note": "Its own record has further notes. HSE06's, DD-r²SCAN's, HISS's and r²SCAN's rest on an extended curve.", "r²SCAN": 0.03}, {"member": "(-1/-2)", "note": "Its own record has further notes.", "HSE06": 0.03, "DD-r²SCAN": 0.0, "HISS": 0.0}]}, {"quantity": "the classical barrier to capturing a hole, in eV, where the level is in the gap and the curves give one under 2.5", "methods_and_checks": ["DFT, in supercells of 120 to 224 sites, with the screened hybrid HSE06, r²SCAN with 1/ε∞ of exact exchange (DD-r²SCAN), the middle-range hybrid HISS and plain r²SCAN. Each has its own band edges and its own curves, along the line between the two charges' minima. A small v is a vacancy. These missed their lab check: half of 16 in HSE06 were 0.12 to 2.3 eV where the measured activation energy is under 0.09, so a high one doesn't show that the real capture is slow."], "members": [{"member": "(+2/+1)", "HSE06": 0.01, "DD-r²SCAN": 0.0, "HISS": 0.01}, {"member": "(+1/0)", "note": "HSE06's, DD-r²SCAN's and r²SCAN's rest on an extended curve.", "r²SCAN": 0.04}, {"member": "(0/-1)", "note": "Its own record has further notes. DD-r²SCAN's and r²SCAN's rest on an extended curve."}, {"member": "(-1/-2)", "note": "Its own record has further notes. HSE06's is over 2.5."}]}]}